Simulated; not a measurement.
{"formula": "Sr2Pt3CuAl4", "space_group": "P-4m2", "property": "plasma frequency and Fermi velocity", "method": {"name": "r²SCAN", "program": "The DFT code and BoltzTraP2 26.3.1", "known_error": "In our tests on 28 metals, its plasma frequencies missed the measured ones by 13% in the median and were mostly too high, most of all in the magnets Fe and FeSn, at 1.7 and 2.6 times the measured."}, "notes": ["BoltzTraP2 interpolated the bands from 270 irreducible k-points. The sums over the Fermi surface are at 300 K, without spin–orbit coupling. The plasma frequency is Drude's, unscreened. All electrons are taken to have one mean free path λ, which isn't calculated. Correlations that make electrons heavier are left out."], "structure": {"cell": {"a": 4.385, "c": 10.192}, "sites": [["Sr", "2g", 0, 0.5, 0.2436], ["Pt", "1a", 0, 0, 0], ["Pt", "2g", 0, 0.5, 0.6301], ["Cu", "1b", 0.5, 0.5, 0], ["Al", "1c", 0.5, 0.5, 0.5], ["Al", "1d", 0, 0, 0.5], ["Al", "2g", 0, 0.5, 0.8818]], "relaxed_in": "r²SCAN", "starting_structure": "a calculated one from the Alexandria database"}, "values": {"plasma_frequency_eV": 4.66, "rms_fermi_velocity_1e5_m_per_s": 5.87, "resistivity_times_mean_free_path_1e-16_ohm_m2": 13.7, "lowest_plasma_frequency_eV": 3.47, "highest_plasma_frequency_eV": 5.16, "resistivity_times_mean_free_path_along_best_axis_1e-16_ohm_m2": 10.9, "resistivity_times_mean_free_path_along_worst_axis_1e-16_ohm_m2": 29.2}, "ground_state": {"method": "r²SCAN", "program": "dft", "energy_above_hull_meV_per_atom": 19, "magnetic_order": "none"}, "notes_on_the_results": {"notes": ["The plasma frequency is 5.16 eV in the ab plane and 3.47 along c, with a root mean square of 4.66. On their own k-mesh, these sums have 0.47 states per eV and atom at the Fermi level.", "The resistivity times λ is 10.9 × 10⁻¹⁶ Ω m² in the ab plane and 29.2 along c, with a harmonic mean of 13.7."]}, "run_times": {"this_property": ["r²SCAN single point with band energies (10 atoms, 256 k-points, bands at 50 k-points): 31 s on 4 vCPUs (AMD EPYC).", "r²SCAN single point with band energies, 4 runs (10 atoms, 256 k-points): from 13 s (bands at 270 k-points) to 23 s (bands at 320 k-points) on 16 vCPUs (AMD EPYC), summing to 72 s.", "BoltzTraP2, band interpolation and Boltzmann transport, 3 runs (10 atoms, 8 bands): from 5 s (50 irreducible k-points) to 7 s (115 irreducible k-points) on 4 vCPUs (AMD EPYC), summing to 17 s.", "Together these used 22 vCPU-minutes."]}}